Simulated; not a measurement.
{"formula": "NaMn(SO4)2", "space_group": "P-1", "property": "effective masses", "method": {"name": "r²SCAN+U without spin–orbit coupling or phonons, as the bare bands' conductivity masses, averaged over each edge's carriers at 300 K", "program": "The DFT code and BoltzTraP2 26.3.1"}, "notes": ["A carrier's mass is the harmonic mean over directions.", "The distance to the next band is the least at one k-point, among the states within 0.1 eV of the edge.", "A density-of-states mass is that of one band with both spins which would hold as many carriers.", "The moments are held in their order, which a real crystal may have lost at 300 K. Another order, even of nearly the same energy, can halve or double a heavy mass.", "Values are capped at 50 mₑ. A heavier mass is only rough, and the interpolation's noise can make it far too light.", "These masses can depend strongly on the U, and with the same U two codes differed by a quarter in one of our tests. Real carriers in such a crystal may hop as small polarons, which are left out.", "Coordinates of k are in the reciprocal axes of the conventional cell.", "The remaining notes are on the crystal's structure and ground state.", "In our tests on oxides, the gap in r²SCAN with a U missed measured ones by 0.5 eV on average, and was about as often too wide as too narrow.", "r²SCAN+U can choose the wrong magnetic order, or give one to a crystal that really has none."], "caution": "Some of these results are doubtful; see the notes after them.", "values": {"electron_mass_mₑ": 10, "electron_masses_by_direction_mₑ": {"at 8° from a": 4.2, "at 9° from the normal to the ac plane": 19, "at 6° from c": "over 50"}, "electron_density_of_states_mass_mₑ": 9.1, "effective_density_of_conduction_states_at_300_K_per_cm3": 6.8e+20, "conduction_bottom_at": "near k = (0, 0.21, 0.17)", "distance_to_the_next_conduction_band_of_its_spin_eV": 4.87, "distance_to_the_conduction_bottom_of_the_other_spin_eV": 2.12, "hole_mass_mₑ": 2.2, "hole_masses_by_direction_mₑ": {"at 8° from the normal to the ac plane": 1.0, "at 4° from a": 3.5, "at 4° from the normal to the ab plane": 9.3}, "hole_density_of_states_mass_mₑ": 1.7, "effective_density_of_valence_states_at_300_K_per_cm3": 5.6e+19, "valence_top_at": "zone-boundary point k = (0.5, 0.5, 0)", "distance_to_the_next_valence_band_of_its_spin_eV": 0.58, "distance_to_the_valence_top_of_the_other_spin_eV": 0.59}, "structure": {"cell": {"a": 4.654, "b": 4.823, "c": 7.108, "alpha": 86, "beta": 88.58, "gamma": 67.48}, "sites": [["Na", "1a", 0, 0, 0], ["Mn", "1b", 0, 0, 0.5], ["S", "2i", 0.3671, 0.3564, 0.2753], ["O", "2i", 0.2407, 0.2397, 0.4448], ["O", "2i", 0.2654, 0.6837, 0.2863], ["O", "2i", 0.2847, 0.2769, 0.099], ["O", "2i", 0.2815, 0.7835, 0.7059]], "relaxed_in": "r²SCAN+U (U = 1.7 eV on Mn)", "starting_structure": "a guess, made by putting other elements into another crystal's structure, and relaxing or resizing it with learned potentials"}, "ground_state": {"method": "r²SCAN+U", "program": "dft", "energy_above_hull_meV_per_atom": 0, "magnetic_order": "ferromagnetic", "kind_of_order_is_decided_in_this_method": false}, "notes_on_the_results": {"notes": ["Electrons, whose edge lies at a point near k = (0, 0.21, 0.17): 4.23 mₑ at 8° from a, 19.0 at 9° from the normal to the ac plane and 85 at 6° from c, with a harmonic mean of 9.97. Their density-of-states mass, that of one band with both spins which would hold as many carriers as all their valleys do, is 9.07 mₑ. At the edge's own wavevector, the next band of its spin lies 5.61 eV higher. Among the states within 0.1 eV of the edge, that vertical distance falls to about 4.87 eV. The other spin's edge lies about 2.12 eV higher.", "The gap of these bands, 1.19 eV, is well under HSE06's, 2.71, but HSE06 can overstate the gaps of such compounds, so either may be the nearer.", "The remaining notes are on the crystal's structure and ground state.", "The magnetic order is undecided, since the lowest states are too close to rank with confidence."], "on_the_method": {"known_error": "We have no test on magnets or on bands as narrow as its electrons', whose masses depend strongly on the functional and the U, and whose real carriers often hop as small polarons."}}, "run_times": {"this_property": ["r²SCAN+U single point with band energies, 6 runs (12 atoms, 320 k-points, spin-polarised): from 23 s (bands at 264 k-points) to 37 s (bands at 320 k-points) on 16 vCPUs (Intel Xeon), summing to 2.9 min.", "BoltzTraP2, band interpolation and Boltzmann transport (12 atoms, 2 bands, 700 irreducible k-points): 16 s on 4 vCPUs (AMD EPYC).", "Together these used 47 vCPU-minutes."]}}